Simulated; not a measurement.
{"formula": "Ba3Zn2Sn3", "space_group": "Cmcm", "property": "Mössbauer parameters", "of": {"nucleus": "119Sn"}, "method": {"name": "r²SCAN", "program": "dft", "known_error": "In our tests its isomer shifts missed 27 measured ones by 0.12 mm/s on average, and its splittings were typically a quarter off, and too large for tin(II)."}, "notes": ["The parameters are for atoms at rest. Velocities are for the γ ray of 23.87 keV. The splitting has the sign of eQVzz, for the excited level's tabulated quadrupole moment Q of −132 mb (Stone, IAEA, INDC(NDS)-0833, 2021). A site's number counts its element's sites in the structure's order.", "The isomer shift is against CaSnO₃ or SnO₂, from the density at the nucleus by a straight line that is fitted to the measured shifts of 27 sites. How well it ranks similar crystals hasn't been tested.", "Spin–orbit coupling is left out, which can move the gradients at and beside Sn. In our tests it moved some heavy elements' by next to nothing, and Bi's in Bi₂Se₃ by over half."], "values": {"sites": {"Sn1": {"isomer_shift_mm_per_s": 1.99, "quadrupole_splitting_mm_per_s": -0.49, "Vzz_1e21_V_per_m2": 5.74, "asymmetry": 0.47, "Vzz_axis": "along c"}, "Sn2": {"isomer_shift_mm_per_s": 1.92, "quadrupole_splitting_mm_per_s": 1.16, "Vzz_1e21_V_per_m2": -12.8, "asymmetry": 0.77, "Vzz_axis": "at 82° to its shortest bond (to Zn)"}}, "mean_isomer_shift_mm_per_s": 1.94}, "structure": {"cell": {"a": 4.737, "b": 12.815, "c": 17.752}, "sites": [["Ba", "4c", 0, 0.0481, 0.25], ["Ba", "8f", 0, 0.3512, 0.0958], ["Zn", "8f", 0, 0.3648, 0.6214], ["Sn", "4c", 0, 0.7608, 0.25], ["Sn", "8f", 0, 0.0811, 0.0558]], "relaxed_in": "r²SCAN", "starting_structure": "a calculated one from the Alexandria database"}, "ground_state": {"method": "r²SCAN", "program": "dft", "energy_above_hull_meV_per_atom": 78, "magnetic_order": "none"}, "notes_on_the_results": {"notes": ["By Löwdin's projections, Sn1's valence shell holds 1.50 s and 3.37 p electrons, of which the p orbital along the axis of Vzz holds 1.12 electrons, and the two across it 1.12 each on average; Sn2's valence shell holds 1.44 s and 3.29 p electrons, of which the p orbital along the axis of Vzz holds 1.21 electrons, and the two across it 1.04 each on average. These counts move charge from anions to cations, so they compare only between sites with like neighbours, and to about 0.03 electron. In our tests an imbalance of under 0.2 electron followed the gradient poorly. In a few test crystals an s electron was worth about +3.6 mm/s of shift, and a p electron −0.4."]}, "run_times": {"this_property": ["r²SCAN single point with electric field gradients, 2 runs (16 atoms): 19 s (192 k-points) and 32 s (450 k-points) on 16 vCPUs (Intel Xeon).", "r²SCAN single point (16 atoms, 192 k-points): 52 s on 16 vCPUs (Intel Xeon).", "Together these used 27 vCPU-minutes."]}}